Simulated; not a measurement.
{"material": "amorphous SiO₂/largely crystalline HfO₂ with an oxide layer of 50% Ag and 50% Ba", "family": "dipole layers between amorphous silica and largely crystalline hafnia", "design": {"dopant": "Ag", "codopant": "Ba", "share": 50}, "added_cations_1e14_per_cm2": {"Ag": 3.63, "Ba": 3.63}, "method": "Learned potentials made this structure. NEP89 quenched the two films, and PET-MAD relaxed them, and then, with every mass set to 25 u, melted the middle of the stack at 5000 K, held it at 3200 K for 4.5 ps, cooled it to 1400 K in 9 ps and then to 100 K, and relaxed it. r²SCAN at 500 eV (PAW, Γ point, dipole correction) then relaxed it for up to 12 steps, towards 0.12 eV/Å. Atoms tagged 0 stayed where the potentials put them, and those tagged 2 moved as one body. The undoped stacks' and crystalline oxides' values were calculated beforehand in the DFT code, with the same PAW files. A threshold shift is the vacuum step of a blank, which is the same stack with a layer of HfO₂, less this stack's.", "check_against_measurements": "This method missed its check: for six elements, differences between mean shifts were 0.32 V off, where 0.25 was allowed and predicting no change gives 0.44. That supports a large change's direction, and not its size. The other quantities are unchecked. No measured shift was compared for Ag. No measured shift was compared for Ba.", "limits": "There is no silicon channel, gate metal or fixed charge, and the layer was put at the interface by hand. The potentials have no explicit long-range electrostatics. PET-MAD's energies favour large dipoles more than r²SCAN's do, so it probably exaggerates differences between layers. The slab's free faces can set its gap. The melt's height is fixed by an assumed volume for each oxide, which the added thickness mostly repeats.", "note": "This is one small glass. Its step scatters from glass to glass by 0.6 to 1.2 V, depending on the layer, so only the mean of many is a prediction. A state's shares are as the DFT code divides it among the atoms, and another division would give other shares.", "zero_of_the_shifts": "The blank only adds HfO₂ to HfO₂, which should shift nothing, yet its vacuum step lies 0.26 ± 0.05 V from that of the stack with no layer, for an unknown cause. So the zero of these shifts is unsure by about that much, and those from the blank were mostly more negative than the measured ones.", "threshold_shift_of_all_cells_V": {"mean": -1.157, "standard_error": 0.089, "cells": 121, "mean_from_the_stack_with_no_layer": -0.899}, "r2SCAN": {"vacuum_step_hafnia_less_silica_eV": 1.425, "slab_gap_eV": 1.661, "highest_filled_state_shares": {"O": 0.44, "Si": 0.0, "Hf": 0.03, "Ag": 0.52, "Ba": 0.0}, "lowest_empty_state_shares": {"O": 0.45, "Si": 0.05, "Hf": 0.01, "Ag": 0.48, "Ba": 0.02}, "threshold_shift_V": -3.321, "largest_force_left_eV_per_angstrom": 0.068, "dopants": {"Ag": {"effective_coordination_number": 3.63, "oxygen_bond_angstrom": 2.362, "share_of_its_oxygens_on_Si": 0.24, "share_of_its_oxygens_on_Hf": 0.82}, "Ba": {"effective_coordination_number": 4.7, "oxygen_bond_angstrom": 2.674, "share_of_its_oxygens_on_Si": 0.43, "share_of_its_oxygens_on_Hf": 0.71}}, "Si_O_Si_bridges": 43, "oxygens_on_one_Si": 10, "O_O_bonds": 0}, "structure_from_the_learned_potentials": {"cell_angstrom": [10.5, 10.5, 29.0], "elements": "O O O O Si Si O Si Si Si Si O O Si O O O O Si O O O Si O O O Si Si O Si Si Si Si O O O O Si O O O Si O Si O O O O Si O O O O O O Si Si O Si O O O O O Si O O O O Si O O Hf O O O O O O O O O O O O O O Hf O Hf O Hf O O Hf O O O O O Hf Hf O Hf O O O O O Hf O Hf Hf Hf O Hf O Hf O Hf O O O O O O Hf Hf Hf O Hf O O O Hf Hf Hf O O O O Hf Hf O O Ag Ba O Ba Ag O O Ba Ag O O Ag Ba", "tags": "11100110101111110100100100100100010101110111101110000011010011101010010111211112112221122211221212112121222222211222121212121112221211212112111211111111111111", "positions_angstrom": [[1.618, 3.776, 10.877], [0.639, 10.175, 12.169], [0.902, 5.248, 12.958], [1.158, 9.436, 7.24], [10.282, 9.322, 8.046], [4.833, 5.728, 14.658], [2.616, 0.807, 18.019], [3.871, 9.848, 6.554], [1.134, 3.732, 12.438], [7.702, 5.45, 6.505], [3.538, 0.327, 9.403], [4.055, 7.119, 10.749], [1.02, 6.321, 10.516], [10.239, 10.052, 13.599], [4.175, 8.849, 12.878], [10.084, 3.177, 12.365], [6.388, 6.367, 6.306], [2.234, 2.904, 13.246], [8.786, 3.986, 8.898], [4.925, 8.612, 6.384], [10.264, 4.546, 9.103], [4.45, 1.598, 8.875], [5.206, 7.167, 7.067], [9.998, 1.354, 10.482], [5.641, 7.363, 8.632], [8.546, 9.056, 5.466], [3.649, 7.418, 12.304], [4.771, 2.083, 7.362], [7.656, 3.997, 5.771], [1.163, 4.9, 9.796], [1.164, 9.407, 5.628], [3.706, 4.853, 7.962], [9.131, 0.048, 5.869], [4.772, 4.98, 9.219], [3.899, 6.18, 7.026], [8.301, 3.434, 10.348], [9.299, 10.493, 7.498], [9.1, 2.389, 11.352], [6.28, 10.221, 12.302], [6.549, 6.186, 10.857], [9.624, 7.906, 7.585], [0.597, 0.16, 10.631], [2.057, 7.535, 12.516], [7.511, 0.438, 13.126], [4.361, 10.183, 10.62], [0.422, 7.996, 5.22], [2.021, 0.606, 9.975], [8.67, 9.776, 12.985], [5.274, 6.396, 9.919], [3.931, 3.467, 7.13], [6.352, 2.299, 7.23], [4.395, 0.877, 6.319], [0.125, 0.099, 5.162], [2.744, 9.601, 5.369], [9.997, 1.011, 14.239], [3.196, 1.869, 14.085], [9.46, 7.758, 5.95], [9.8, 7.242, 12.215], [7.792, 2.586, 6.576], [8.871, 6.288, 5.73], [3.486, 5.478, 15.468], [7.891, 1.702, 12.145], [4.38, 6.303, 13.176], [8.246, 1.367, 5.587], [4.66, 10.228, 12.207], [8.867, 2.793, 7.788], [8.296, 3.194, 15.037], [2.251, 5.004, 8.661], [7.91, 5.144, 8.111], [0.762, 6.655, 12.101], [3.472, 9.816, 8.142], [10.464, 9.45, 9.657], [2.186, 5.522, 17.03], [6.174, 7.359, 19.379], [1.475, 9.47, 23.835], [6.154, 4.269, 16.794], [0.012, 1.86, 17.22], [1.312, 7.332, 16.713], [4.07, 6.875, 17.794], [6.718, 5.972, 23.838], [5.788, 4.791, 19.149], [3.901, 0.942, 12.92], [1.79, 7.72, 22.018], [9.533, 9.475, 23.785], [9.529, 5.979, 23.792], [7.21, 1.841, 17.068], [2.896, 2.425, 20.249], [5.57, 0.722, 23.406], [4.32, 4.23, 21.825], [8.162, 5.976, 22.316], [2.973, 9.396, 20.205], [8.243, 7.787, 19.407], [4.32, 0.723, 21.82], [7.045, 4.224, 22.022], [6.092, 6.232, 17.508], [7.044, 0.724, 22.022], [3.247, 5.992, 20.16], [4.276, 5.982, 23.783], [8.561, 5.97, 20.24], [0.788, 5.022, 18.724], [5.574, 4.224, 23.41], [9.006, 1.402, 15.944], [7.044, 7.724, 22.024], [3.994, 4.065, 19.657], [1.793, 0.722, 22.018], [9.572, 0.724, 21.832], [9.532, 2.474, 23.787], [6.718, 9.474, 23.838], [1.79, 4.226, 22.012], [2.908, 9.472, 22.302], [4.277, 9.475, 23.775], [3.931, 0.679, 19.526], [9.855, 8.093, 16.42], [0.327, 0.722, 23.413], [9.571, 4.226, 21.833], [5.569, 7.723, 23.41], [0.277, 9.023, 14.686], [0.328, 4.223, 23.413], [2.266, 1.116, 15.18], [0.325, 7.721, 23.416], [8.878, 9.984, 16.571], [1.474, 5.969, 23.836], [8.172, 9.552, 20.205], [1.474, 2.476, 23.829], [7.794, 7.372, 17.453], [9.254, 6.653, 15.331], [6.337, 2.893, 15.408], [2.91, 5.974, 22.304], [8.16, 9.474, 22.314], [4.277, 2.475, 23.774], [9.639, 4.418, 19.653], [6.718, 2.474, 23.834], [4.878, 9.639, 18.552], [1.299, 4.054, 16.021], [8.162, 2.474, 22.312], [4.293, 7.829, 19.612], [2.909, 2.475, 22.3], [5.27, 2.216, 19.291], [3.11, 3.78, 17.863], [9.572, 7.721, 21.832], [10.028, 8.252, 18.536], [1.919, 2.32, 16.832], [6.954, 3.157, 18.604], [4.319, 7.722, 21.822], [4.379, 2.439, 14.992], [9.731, 4.734, 16.328], [8.352, 5.413, 13.58], [8.457, 4.438, 18.1], [8.09, 8.26, 10.774], [5.751, 4.212, 11.871], [5.771, 6.735, 15.511], [8.416, 2.697, 20.022], [10.405, 0.223, 19.439], [1.006, 7.11, 19.781], [7.066, 0.921, 14.568], [5.819, 4.492, 14.109], [6.852, 9.894, 17.641], [3.106, 9.088, 16.186]]}, "structure_after_r2SCAN": {"cell_angstrom": [10.5, 10.5, 29.0], "elements": "O O O O Si Si O Si Si Si Si O O Si O O O O Si O O O Si O O O Si Si O Si Si Si Si O O O O Si O O O Si O Si O O O O Si O O O O O O Si Si O Si O O O O O Si O O O O Si O O Hf O O O O O O O O O O O O O O Hf O Hf O Hf O O Hf O O O O O Hf Hf O Hf O O O O O Hf O Hf Hf Hf O Hf O Hf O Hf O O O O O O Hf Hf Hf O Hf O O O Hf Hf Hf O O O O Hf Hf O O Ag Ba O Ba Ag O O Ba Ag O O Ag Ba", "tags": "11100110101111110100100100100100010101110111101110000011010011101010010111211112112221122211221212112121222222211222121212121112221211212112111211111111111111", "positions_angstrom": [[1.613, 3.785, 10.86], [0.635, 10.195, 12.137], [0.94, 5.273, 12.921], [1.158, 9.436, 7.24], [10.282, 9.322, 8.046], [4.747, 5.622, 14.559], [2.527, 0.72, 17.922], [3.871, 9.848, 6.554], [1.135, 3.747, 12.43], [7.702, 5.45, 6.505], [3.529, 0.326, 9.404], [3.997, 7.08, 10.673], [0.983, 6.328, 10.484], [10.217, 10.054, 13.558], [4.272, 8.735, 12.811], [10.076, 3.216, 12.343], [6.388, 6.367, 6.306], [2.227, 2.868, 13.182], [8.786, 3.986, 8.898], [4.925, 8.612, 6.384], [10.269, 4.54, 9.058], [4.45, 1.598, 8.875], [5.206, 7.167, 7.067], [10.005, 1.389, 10.451], [5.641, 7.363, 8.632], [8.546, 9.056, 5.466], [3.613, 7.366, 12.24], [4.771, 2.083, 7.362], [7.656, 3.997, 5.771], [1.152, 4.905, 9.788], [1.164, 9.407, 5.628], [3.706, 4.853, 7.962], [9.131, 0.048, 5.869], [4.796, 4.966, 9.19], [3.899, 6.18, 7.026], [8.3, 3.448, 10.34], [9.299, 10.493, 7.498], [9.104, 2.401, 11.349], [6.262, 10.246, 12.215], [6.521, 6.19, 10.868], [9.624, 7.906, 7.585], [0.592, 0.187, 10.615], [2.03, 7.588, 12.436], [7.496, 0.423, 13.07], [4.341, 10.125, 10.583], [0.422, 7.996, 5.22], [2.012, 0.626, 9.939], [8.657, 9.765, 12.909], [5.267, 6.388, 9.914], [3.931, 3.467, 7.13], [6.352, 2.299, 7.23], [4.395, 0.877, 6.319], [0.125, 0.099, 5.162], [2.744, 9.601, 5.369], [9.951, 1.012, 14.172], [3.136, 1.79, 14.029], [9.46, 7.758, 5.95], [9.766, 7.23, 12.166], [7.792, 2.586, 6.576], [8.871, 6.288, 5.73], [3.411, 5.35, 15.363], [7.892, 1.693, 12.104], [4.257, 6.17, 13.066], [8.246, 1.367, 5.587], [4.643, 10.162, 12.174], [8.867, 2.793, 7.788], [8.23, 3.135, 14.903], [2.251, 5.004, 8.661], [7.91, 5.144, 8.111], [0.74, 6.673, 12.076], [3.472, 9.816, 8.142], [10.46, 9.47, 9.646], [2.091, 5.452, 16.925], [6.08, 7.277, 19.255], [1.389, 9.365, 23.725], [6.058, 4.199, 16.684], [-0.075, 1.815, 17.195], [1.236, 7.265, 16.594], [3.98, 6.79, 17.673], [6.632, 5.867, 23.728], [5.685, 4.707, 19.036], [3.771, 0.808, 12.86], [1.704, 7.615, 21.908], [9.447, 9.37, 23.675], [9.444, 5.874, 23.682], [7.165, 1.794, 16.973], [2.796, 2.322, 20.129], [5.484, 0.617, 23.296], [4.234, 4.124, 21.715], [8.076, 5.87, 22.206], [2.898, 9.292, 20.087], [8.152, 7.691, 19.297], [4.234, 0.617, 21.71], [6.96, 4.119, 21.912], [6.007, 6.15, 17.399], [6.959, 0.618, 21.912], [3.159, 5.891, 20.035], [4.19, 5.877, 23.673], [8.485, 5.881, 20.132], [0.685, 4.941, 18.591], [5.488, 4.119, 23.3], [8.954, 1.366, 15.9], [6.958, 7.619, 21.914], [3.904, 3.968, 19.567], [1.707, 0.617, 21.908], [9.486, 0.618, 21.722], [9.446, 2.368, 23.677], [6.633, 9.369, 23.728], [1.705, 4.121, 21.902], [2.822, 9.366, 22.192], [4.191, 9.37, 23.665], [3.847, 0.588, 19.439], [9.788, 8.038, 16.313], [0.242, 0.617, 23.303], [9.485, 4.121, 21.723], [5.484, 7.618, 23.3], [0.254, 8.997, 14.604], [0.242, 4.118, 23.303], [2.192, 1.088, 15.128], [0.239, 7.616, 23.306], [8.845, 9.941, 16.433], [1.388, 5.863, 23.726], [8.07, 9.452, 20.082], [1.389, 2.37, 23.719], [7.706, 7.306, 17.327], [9.197, 6.638, 15.167], [6.294, 2.826, 15.325], [2.825, 5.868, 22.194], [8.074, 9.369, 22.204], [4.191, 2.369, 23.664], [9.55, 4.326, 19.546], [6.633, 2.368, 23.724], [4.761, 9.551, 18.408], [1.207, 3.981, 15.911], [8.076, 2.368, 22.202], [4.198, 7.715, 19.519], [2.823, 2.37, 22.19], [5.182, 2.122, 19.19], [3.022, 3.713, 17.762], [9.487, 7.615, 21.722], [9.936, 8.179, 18.42], [1.826, 2.276, 16.792], [6.861, 3.081, 18.53], [4.234, 7.617, 21.712], [4.378, 2.319, 14.863], [9.602, 4.706, 16.217], [8.242, 5.364, 13.49], [8.336, 4.39, 18.015], [8.059, 8.268, 10.789], [5.518, 4.156, 11.791], [5.698, 6.64, 15.377], [8.329, 2.602, 19.903], [10.316, 0.135, 19.364], [0.914, 7.035, 19.686], [7.015, 0.848, 14.508], [5.742, 4.404, 13.987], [6.748, 9.796, 17.475], [3.06, 9.07, 16.22]]}, "run_times": ["melt and quench of 2 cells with the learned potential PET-MAD, 64 runs (158 atoms): 1,926 to 5,491 s each on 4 vCPUs (AMD EPYC, Intel Xeon).", "r²SCAN relaxation, 122 runs (158 atoms): 113 to 1,238 s each on 16 vCPUs (AMD EPYC, Intel Xeon).", "HSE06 single point, 3 runs (158 atoms): 436 to 869 s each on 16 vCPUs (AMD EPYC, Intel Xeon)."]}